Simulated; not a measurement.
{"formula": "CaCo3(CO3)4", "space_group": "P1", "property": "magnetic ground state among collinear orders", "method": {"name": "r²SCAN+U (U = 2.3 eV on Co)", "program": "dft", "known_error": "On oxides and halides with a U in our tests, it told rightly whether a magnet has a net moment or is an antiferromagnet in 158 of 184, missed measured ordered moments by 0.3 μB on average, and gave an order to 10 of 11 that really have none. Its competing phases and elements may have used one too. Put on one zero, their energies agreed within 0.13 meV per atom in nine of ten, but about one magnetic run in fifty ended in another state."}, "notes": ["The moments are spins alone, and a site's is that within a sphere whose radius is about 0.4 of its atom's shortest bond.", "A label such as Co3 counts that element's sites, in the structure's order.", "In our tests on oxides, the gap in r²SCAN with a U missed measured ones by 0.5 eV on average, and was about as often too wide as too narrow.", "With a U, an order of the d orbitals can distort a crystal far more than it really does."], "caution": "Some of these results are doubtful; see the notes after them.", "structure": {"cell": {"a": 6.097, "b": 6.099, "c": 6.099, "alpha": 102.13, "beta": 102.98, "gamma": 103.73}, "sites": [["Ca", "1a", 0, 0, 0], ["Co", "1a", 0.4586, 0.0072, 0.5389], ["Co", "1a", 0.5341, 0.4643, 0.9921], ["Co", "1a", 0.993, 0.5451, 0.4528], ["C", "1a", 0.0398, 0.5043, 0.9533], ["C", "1a", 0.4959, 0.5068, 0.4949], ["C", "1a", 0.4958, 0.9615, 0.0381], ["C", "1a", 0.9527, 0.0473, 0.4951], ["O", "1a", 0.0276, 0.6263, 0.8061], ["O", "1a", 0.0863, 0.912, 0.4891], ["O", "1a", 0.1827, 0.3816, 0.9748], ["O", "1a", 0.3616, 0.64, 0.4964], ["O", "1a", 0.3785, 0.9779, 0.1873], ["O", "1a", 0.4901, 0.0962, 0.9011], ["O", "1a", 0.4976, 0.3708, 0.6302], ["O", "1a", 0.6169, 0.8173, 0.0183], ["O", "1a", 0.6291, 0.5092, 0.3589], ["O", "1a", 0.8118, 0.0292, 0.622], ["O", "1a", 0.9027, 0.5081, 0.0864], ["O", "1a", 0.9663, 0.1936, 0.3721]], "relaxed_in": "r²SCAN+U (U = 2.3 eV on Co)", "starting_structure": "a calculated one from the Alexandria database"}, "values": {"magnetic_order": "antiferromagnetic", "kind_of_order_is_decided_in_this_method": false, "net_moment_μB_per_formula_unit": 0.0, "site_moments_μB": {"Co3": [2.63, -2.63], "Co2": [2.63, -2.63], "Co1": [2.62, -2.62]}, "list_of_orders": [{"order": "the ground state's order (spins opposed in all of the Co2–Co3 pairs at 3.34 Å, all of the Co1–Co3 pairs at 3.34 Å, all of the Co1–Co2 pairs at 3.34 Å and all of the Co1–Co3 pairs at 4.25 Å)", "energy_meV_per_magnetic_atom": -2.9}, {"order": "spins opposed in all of the Co2–Co3 pairs at 3.34 Å, all of the Co1–Co3 pairs at 3.34 Å, all of the Co1–Co2 pairs at 3.34 Å and none of the Co1–Co3 pairs at 4.25 Å", "energy_meV_per_magnetic_atom": -2.6}, {"order": "spins opposed in none of the Co2–Co3 pairs at 3.34 Å, all of the Co1–Co3 pairs at 3.34 Å, none of the Co1–Co2 pairs at 3.34 Å and all of the Co1–Co3 pairs at 4.25 Å", "energy_meV_per_magnetic_atom": -2.5}, {"order": "parallel spins", "energy_meV_per_magnetic_atom": 0}]}, "ground_state": {"method": "r²SCAN+U", "program": "dft", "energy_above_hull_meV_per_atom": 23}, "notes_on_the_results": {"notes": ["By their coarse meshes of k-points, the list's energies can be several meV off.", "The crystal's relaxation began in space group R32 with 20 atoms in the primitive cell, and didn't keep that symmetry.", "The magnetic order is undecided, since the lowest states are too close to rank with confidence. One of them has a net moment of 3.0 μB per formula unit, and the values are for another. Spins are opposed in all of the Co1–Co3 pairs at 3.34 Å and in all of the Co2–Co3 pairs at 3.35 Å.", "This is the lowest state found from 33 collinear starts. The list's distances and energies, per Co, are from rougher runs with fewer k-points, on the structure relaxed from parallel spins. With the two compared states relaxed and with the full k-points, this state lies 2.9 meV per Co below parallel spins. The gap depends on the order: in r²SCAN+U and on the same k-points, another state, with a net moment of 3.0 μB per formula unit, has a gap that is 0.16 eV narrower. In the rougher runs, an opposed order at −2.9 meV per Co has a gap in r²SCAN+U that is 0.25 eV wider than parallel spins'. The list leaves out further states, from −2.5 up.", "The electrons with a U may settle in several states, and this is the lowest that a search found in this cell. The orbitals with a U have less symmetry than the starting structure, and the atoms were free to follow."]}}